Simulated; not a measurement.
{"formula": "YInTeO6", "space_group": "P-31c", "property": "refractive index and optical absorption", "method": {"name": "r²SCAN by independent particles, moved to HSE06's gap, without excitons, local fields, phonons or spin–orbit coupling", "program": "dft", "known_error": "In our tests on 54 crystals with direct gaps over 1.2 eV, it missed the refractive index measured below the gap by 3% on average, while Abbe numbers were about a quarter too high, and absorption near the edge was often only half the measured."}, "notes": ["If p, d or f levels of Te form a band edge, spin–orbit coupling mixes them, which can brighten a weak or forbidden transition, though not one that parity forbids, and can shrink the spread between polarisations.", "The remaining notes are on the crystal's structure and ground state.", "The gap in r²SCAN is typically 20 to 30% too narrow, by our tests."], "values": {"refractive_index_at_long_wavelengths": 1.87, "electronic_permittivity": 3.5, "refractive_index_at_589_nm": 1.9, "refractive_index_at_589_nm_by_polarisation": {"across c": 1.91, "along c": 1.86}, "birefringence_at_long_wavelengths": 0.049, "birefringence_at_589_nm": 0.05, "abbe_number": 45, "onset_of_direct_absorption_at_1_per_μm_eV": 5.02, "onset_above_band_gap_eV": 0.29, "onset_of_direct_absorption_at_10_per_μm_eV": 5.84, "direct_absorption_at_589_nm_per_μm": 0, "efficiency_of_an_ideal_solar_cell_0.5_μm_thick_by_direct_absorption_percent": 0.0}, "structure": {"cell": {"a": 5.349, "c": 9.566}, "sites": [["Y", "2b", 0, 0, 0], ["In", "2c", "1/3", "2/3", 0.25], ["Te", "2d", "2/3", "1/3", 0.25], ["O", "12i", 0.0329, 0.3704, 0.6363]], "relaxed_in": "r²SCAN", "starting_structure": "a calculated one from the Alexandria database"}, "ground_state": {"method": "r²SCAN", "program": "dft", "energy_above_hull_meV_per_atom": 34, "magnetic_order": "none"}, "notes_on_the_results": {"notes": ["Every transition is moved up by 1.13 eV, which makes the least direct gap 4.76 eV, as in HSE06. The band gap in HSE06 is 4.73 eV, and without phonons nothing is absorbed between the two.", "The transition across r²SCAN's least direct gap, at Γ, is weak: its Kane energy 2|p|²/m is 0.11 eV, as a mean over polarisations (0.17 across c and 0.00 along c). That is summed over the 2 transitions within about 0.03 eV of the lowest. The first transition at that point whose mean Kane energy is 1 eV or more lies 0.23 eV higher.", "Some polarisation reaches 1 per μm at 4.98 eV, and at 5.19 eV all of them do, a spread of 0.21 eV. By axis, it is first reached at 5.19 eV across c and 4.98 eV along c.", "Up to 12 eV, the mean ε₂, smoothed, has peaks of 1.6 at 6.9 eV, 3.7 at 8.7 eV and 5.8 at 10.4 eV.", "The onsets share the error of HSE06's gap. In our tests on crystals other than halides to which it gave 4 to 6 eV, HSE06 missed 14 measured band gaps by 0.4 eV on average, nearly always too narrow, and 28 edges of absorption by as much, either way."]}, "run_times": {"this_property": ["HSE06 single point with band energies (18 atoms, 32 k-points, bands at 1 k-point): 20 s on 16 vCPUs (AMD EPYC).", "r²SCAN single point with independent-particle optics, 2 runs (18 atoms, 75 k-points): 11 s (1 k-point for the optics, 41 empty bands) and 3.1 min (63 empty bands) on 4 vCPUs (AMD EPYC).", "Together these used 19 vCPU-minutes."]}}